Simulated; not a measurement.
{"formula": "CaCu5Al2", "space_group": "Immm", "property": "orbital make-up of the electronic states", "method": {"name": "r²SCAN, with Löwdin's projections of the states", "program": "our DFT code", "known_error": "In our tests on 61 crystals, our DFT code and VASP agreed within 0.05 eV on a centre and 1 point on a share nine times in ten, but another choice of orbitals often changes a share by 10 to 60% of itself, and typically moves a centre by 0.1 eV, or by 0.3 for an early metal's d and 0.7 for a metal's p."}, "notes": ["Our DFT code projects the states on free atoms' orbitals, made orthogonal by Löwdin's method, and our own script averages over energy, so counts and shares are approximate.", "A shell's centre is the mean energy of the middle 80% of its filled states, over all its element's atoms, and its marks are the means around their 10% and 90% points. Its count includes its share of the bonds, so a formally empty shell has one too.", "Energies are from the Fermi level, and states are counted down to −12 eV, or −17 for Al 3p. A shell may have gaps between its marks, so its centre is a mean and needn't be a level. Weight in a distant band can pull a mark far out, and the centre too.", "Densities of states are of both spins, and are converged to about 5%, except beside narrow peaks and in dips. Those at the Fermi level are averaged over about 0.1 eV, so beside a steep edge they take in its tail.", "The rest of the states lies in shells that aren't named, such as most elements' outer s, or in no orbital, as between the atoms. Most metals' empty p shells aren't projected on, so their neighbours' counts and shares take in part of that weight.", "The empty d shell of Ca is projected on for the shares, and not for the counts.", "The d shell of Ca is wide enough to take in part of the neighbours' states, so its weight at the Fermi level can be too high."], "values": {"filled_shells": {"Cu 3d": {"electrons_per_atom": 9.8, "centre_eV": -3.25, "lower_mark_eV": -4.3, "upper_mark_eV": -2.3}, "Al 3p": {"electrons_per_atom": 2.7, "centre_eV": -2.88, "lower_mark_eV": -6.2, "upper_mark_eV": -0.4}}, "states_at_the_fermi_level_per_eV_per_atom": 0.38, "mean_states_per_eV_per_atom_in_ranges_from_the_fermi_level": {"−1.5 to 0 eV": 0.42, "−0.3 to 0 eV": 0.39, "0 to 0.3 eV": 0.38, "0 to 1.5 eV": 0.35}, "shares_at_the_fermi_level_percent": {"Al 3p": 37, "Cu 3d": 16, "Ca 3d": 16, "the rest": 31}, "states_at_the_fermi_level_per_eV_per_atom_of_its_element": {"Ca 3d": 0.48, "Cu 3d": 0.097, "Al 3p": 0.56}}, "structure": {"cell": {"a": 3.76, "b": 6.641, "c": 10.011}, "sites": [["Ca", "2a", 0, 0, 0], ["Cu", "2d", 0.5, 0, 0.5], ["Cu", "8l", 0, 0.1844, 0.3717], ["Al", "4j", 0.5, 0, 0.2549]], "relaxed_in": "r²SCAN", "starting_structure": "a calculated one from the Alexandria database"}, "ground_state": {"method": "r²SCAN", "program": "our DFT code", "energy_above_hull_meV_per_atom": 163, "magnetic_order": "none"}, "notes_on_the_results": {"notes": ["Within 1.5 eV of the Fermi level the density of states, per eV and atom and averaged over about 0.1 eV, is highest (0.46) at −0.95 eV. Within 1.5 eV of the Fermi level it is lowest (0.28) at the upper end of that range."]}, "run_times": {"this_property": ["Our DFT code, r²SCAN single point with density of states, 2 runs (8 atoms, 11×11×11 k-mesh, 20×20×20 k-mesh for the density of states): 51 s to 2.1 min each on 16 vCPUs (Intel Xeon).", "Of these, the runs added for the analysis of the shells (methods run: r²SCAN) used 34 vCPU-minutes.", "Of these, the runs added for the analysis of the Fermi level (methods run: r²SCAN) used 14 vCPU-minutes.", "A calculation may also rest on runs that weren't added for it."]}}